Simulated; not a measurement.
{"formula": "K4Y3PuSe8", "space_group": "R-3m", "property": "effective masses", "method": {"name": "r²SCAN+rVV10 without spin–orbit coupling or phonons, as the bare bands' conductivity masses, averaged over each edge's carriers at 300 K", "program": "The DFT code and BoltzTraP2 26.3.1"}, "notes": ["A carrier's mass is the harmonic mean over directions.", "The distance to the next band is the least at one k-point, among the states within 0.1 eV of the edge.", "The masses are averaged over magnetic domains.", "A density-of-states mass is that of one band with both spins which would hold as many carriers.", "The moments are held in their order, which a real crystal may have lost at 300 K. Another order, even of nearly the same energy, can halve or double a heavy mass.", "Values are capped at 50 mₑ. A heavier mass is only rough, and the interpolation's noise can make it far too light.", "The calculated cell is nearly 4 copies of a smaller one. That folds the bands, so the next band can be the same one, brought from another wavevector.", "In reality an actinide's 5f bands are much changed by spin–orbit coupling and by correlation, which are left out, so the figures for any edge that is made of them are only a rough guide.", "The remaining notes are on the crystal's structure and ground state.", "A partly filled 5f shell has several states in r²SCAN, and a calculation can end in one that is up to 0.1 eV per atom above the lowest, with another gap and another ranking of the magnetic orders.", "r²SCAN puts the filled 5f levels of plutonium too high and the empty ones too low, so the real gap may be much wider than r²SCAN's.", "With spin–orbit coupling a gap in r²SCAN+rVV10 is usually too narrow, so it needn't be nearer the real one than the gap without.", "r²SCAN+rVV10 can choose the wrong magnetic order, or give one to a crystal that really has none."], "caution": "Some of these results are doubtful; see the notes after them.", "structure": {"cell": {"a": 8.417, "c": 22.627}, "sites": [["K", "3a", 0, 0, 0], ["K", "9e", 0.5, 0, 0], ["Y", "9d", 0.5, 0, 0.5], ["Pu", "3b", 0, 0, 0.5], ["Se", "6c", 0, 0, 0.236], ["Se", "18h", 0.1642, 0.8358, 0.0971]], "relaxed_in": "r²SCAN+rVV10", "starting_structure": "a calculated one from the Alexandria database"}, "values": {"electron_mass_mₑ": 9.2, "electron_masses_by_direction_mₑ": {"in the ab plane": 6.2, "along c": "over 50"}, "electron_density_of_states_mass_mₑ": 9.1, "effective_density_of_conduction_states_at_300_K_per_cm3": 6.9e+20, "distance_to_the_next_conduction_band_of_its_spin_eV": 0.01, "distance_to_the_conduction_bottom_of_the_other_spin_eV": 0.55, "hole_mass_mₑ": "over 50", "hole_masses_by_direction_mₑ": {"in the ab plane": "over 50", "along c": "over 50"}, "hole_density_of_states_mass_mₑ": 15, "effective_density_of_valence_states_at_300_K_per_cm3": 1.5e+21, "distance_to_the_next_valence_band_of_its_spin_eV": 0.02, "distance_to_the_valence_top_of_the_other_spin_eV": 0.95}, "ground_state": {"method": "r²SCAN+rVV10", "program": "dft", "energy_above_hull_meV_per_atom": 1, "magnetic_order": "ferromagnetic", "kind_of_order_is_decided_in_this_method": false}, "notes_on_the_results": {"notes": ["Electrons: 6.20 mₑ in the ab plane and 250 along c, with a harmonic mean of 9.19. Their density-of-states mass, that of one band with both spins which would hold as many carriers as all their valleys do, is 9.13 mₑ. At the edge's own wavevector, the next band of its spin lies 0.15 eV higher. Among the states within 0.1 eV of the edge, that vertical distance falls to about 0.01 eV. The other spin's edge lies about 0.55 eV higher.", "Holes: 98 mₑ in the ab plane and 740 along c, with a harmonic mean of 140. Their density-of-states mass, that of one band with both spins which would hold as many carriers as all their valleys do, is 15.5 mₑ. At the edge's own wavevector, the next band of its spin lies 0.02 eV lower. Among the states within 0.1 eV of the edge, that vertical distance is no smaller. The other spin's edge lies about 0.95 eV lower.", "The gap of these bands, 0.96 eV, is well under HSE06's, 2.25, so their edges may be other states than the real ones, or have other shapes.", "The remaining notes are on the crystal's structure and ground state.", "The ground state's moments on plutonium are the spins alone, without the orbital moments that spin–orbit coupling brings. The real moments on plutonium, and their order, may be quite different, or they may vanish.", "The magnetic order is undecided, since the lowest states are too close to rank with confidence."], "on_the_method": {"known_error": "We have no test on magnets or on bands as narrow as its electrons' and holes', whose masses depend strongly on the functional, and whose real carriers often hop as small polarons."}}, "run_times": {"this_property": ["r²SCAN+rVV10 single point with band energies, 6 runs (16 atoms, 100 k-points, spin-polarised): from 64 s (bands at 1 k-point) to 5.2 min (bands at 136 k-points) on 16 vCPUs, summing to 15 min.", "BoltzTraP2, band interpolation and Boltzmann transport (16 atoms, 9 bands, 399 irreducible k-points): 4 s on 4 vCPUs (AMD EPYC).", "Together these used 3.9 vCPU-hours."]}}